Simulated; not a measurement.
{"formula": "Y3CuS2", "space_group": "Immm", "property": "optical response and colour of a metal", "method": {"name": "r²SCAN", "program": "dft", "known_error": "In our tests on 21 metals, its reflectance near 633 nm missed the measured one by 4 percentage points in the median, but by 19 to 28 in copper, TiN and AuAl₂, and in an earlier test by 38 in VN."}, "notes": ["The spectrum is that of independent particles, without local fields or spin–orbit coupling. The free electrons' damping isn't calculated, but taken as 0.1 eV. The transitions between bands are smeared by 0.1 eV, and their lifetimes, which would smooth peaks and dips, are left out.", "A reflectance is a flat surface's at normal incidence, and the colour is that of its mirror reflection in daylight. They and ε are means over polarisations. The film is free-standing and has that mean ε, and the sunlight is AM1.5G. The sphere is far smaller than the wavelength, and a value for a range is a mean over photon energy.", "These are the figures of the magnetic order that is given, and can change much with that order. The plasma energy and colour can be far off if the moments are false.", "The lowest plasmon is taken as the first energy at which ε₁ rises through zero with an ε₂ under 2, or under 5 if that zero is sharp. The strongest peak of energy loss can lie far higher. Over 8 eV ε₁ often grazes zero, so the plasmon can be many eV wide, and another zero could have counted. Its energy hasn't been tested against measurement."], "caution": "The crystal's structure or ground state is in some doubt; see the notes after the results.", "structure": {"cell": {"a": 3.853, "b": 5.6, "c": 12.161}, "sites": [["Y", "2a", 0, 0, 0], ["Y", "4i", 0, 0, 0.331], ["Cu", "2d", 0.5, 0, 0.5], ["S", "4j", 0.5, 0, 0.1668]], "relaxed_in": "r²SCAN", "starting_structure": "a calculated one from the Alexandria database"}, "values": {"unscreened_plasma_energy_of_free_electrons_eV": 3.05, "least_unscreened_plasma_energy_over_polarisations_eV": 2.37, "polarisation_of_plasmon_and_onset": "along a", "lowest_plasmon_eV": 12.69, "interband_onset_eV": null, "reflectance_percent": {"450 nm": 33, "550 nm": 40, "633 nm": 42, "650 nm": 42}, "permittivity_at_633_nm": {"ε1": 1.1, "ε2": 10}, "interband_ε2": {"0.5 eV": 39, "0.75 eV": 20, "1 eV": 14, "1.25 eV": 11, "1.5 eV": 11, "2 eV": 9.7, "3 eV": 6.4, "5 eV": 4.9}, "colour_CIELAB": {"L*": 69, "a*": -2, "b*": 9, "C*": 9}, "sunlight_absorbed_by_an_opaque_piece_percent": 54, "daylight_through_a_10_nm_film_percent": 43, "width_of_hyperbolic_range_eV": 0.0, "absorption_of_a_small_sphere_in_water_um2_per_um3": {"400 to 700 nm": 23, "700 to 1350 nm": 10}, "mean_interband_ε2_from_800_to_2500_nm": 17}, "ground_state": {"method": "r²SCAN", "program": "dft", "energy_above_hull_meV_per_atom": 62, "magnetic_order": "ferromagnetic", "kind_of_order_is_decided_in_this_method": false}, "notes_on_the_results": {"notes": ["The free electrons' plasma energy is 3.05 eV (3.8 along a, 2.7 along b and 2.4 along c). The plasmon is given for light polarised along a, where the crystal conducts best. That polarisation's ε₁ first rises through zero at 1.26 eV, but with an ε₂ of 6.3 that is too damped to count as a plasmon. The lowest zero that is sharp, or has little loss, is the plasmon at 12.69 eV.", "Up to 8 eV, the mean ε₂ of the transitions between bands has local peaks of 6.3 at 4.5 eV and 6.4 at 6.5 eV. For light polarised along a, the ε₂ of the transitions between bands is already over 1 at 0.3 eV, the lowest energy that is looked at, so no onset is given. A clear window, in which it stays under 1 just above the plasmon, is looked for only where the plasmon lies under 5 eV.", "At 633 nm, by axis, ε is 1.7 + 9.8i along a, 4.7 + 9.5i along b and −3.1 + 11i along c. Depending on the polarisation, it reflects 39% along a, 35% along b and 50% along c, a contrast of 15 points.", "The absorption of a small sphere of it in water has no strong, clear peak between 0.5 and 5 eV, but rises to 56 μm² per μm³ by 5 eV. The sphere's plasmon needs ε₁ near −3.5 and a small ε₂.", "From 1.70 eV to 2.60 eV, ε₁ is negative for one polarisation and positive for another, and that is the widest of several such stretches. But to count as hyperbolic it has to be larger in size than ε₂ in both, and no such range is 0.05 eV wide. Within that stretch it comes nearest at 2.08 eV, where ε is 2.0 + 10i along a, 5.1 + 9.3i along b and −2.6 + 9.2i along c.", "The remaining notes are on the crystal's structure and ground state.", "The magnetic order is undecided, since no order with opposed spins was tried. DFT often gives a metal weak moments that the real one lacks, so this one's may not be real."]}, "run_times": {"this_property": ["r²SCAN single point with independent-particle optics (6 atoms, 648 k-points, 324-point k-mesh for the optics, 86 bands, k·p interpolation between the k-points, spin-polarised): 1.9 min on 4 vCPUs (AMD EPYC)."]}}